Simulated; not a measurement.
{"formula": "C14H20Br3IN2", "space_group": "C2/c", "property": "refractive index and optical absorption", "method": {"name": "r²SCAN+rVV10 by independent particles, moved to HSE06's gap, without excitons, local fields, phonons or spin–orbit coupling", "program": "dft", "known_error": "In our tests on three crystals of molecules or rare-gas atoms the refractive index was 6 to 9% too high, partly because their relaxed cells are denser than the measured ones."}, "notes": ["Local fields, which are strong in a molecule or a molecular ion, would lower the index most along its bonds, and can halve the birefringence. If p, d or f levels of I form a band edge, spin–orbit coupling mixes them, which can brighten a weak or forbidden transition, though not one that parity forbids, and can shrink the spread between polarisations.", "The onsets rest on HSE06's gap, which is too narrow in such crystals, and leave out excitons, which lower a real edge and so take back much of that error, or reverse it. In our two tests, that gap lay 0.3 and 0.4 eV above the measured edge of absorption.", "The remaining notes are on the crystal's structure and ground state.", "In a crystal of molecules, the gap in r²SCAN+rVV10 was typically 35 to 45% narrower than by G₀W₀ in our tests.", "With spin–orbit coupling a gap in r²SCAN+rVV10 is usually too narrow, so it needn't be nearer the real one than the gap without."], "caution": "Some of these results are doubtful; see the notes after them.", "values": {"refractive_index_at_long_wavelengths": 1.8, "electronic_permittivity": 3.25, "refractive_index_at_589_nm": 1.87, "refractive_index_at_589_nm_by_polarisation": {"along b": 1.69, "at 26° from c": 1.69, "at 44° from a": 2.18}, "birefringence_at_long_wavelengths": 0.406, "birefringence_at_589_nm": 0.497, "abbe_number": 16, "onset_of_direct_absorption_at_1_per_μm_eV": 3.82, "onset_above_band_gap_eV": 0.29, "onset_of_direct_absorption_at_10_per_μm_eV": 4.43, "direct_absorption_at_589_nm_per_μm": 0, "efficiency_of_an_ideal_solar_cell_0.5_μm_thick_by_direct_absorption_percent": 0.4}, "structure": {"cell": {"a": 13.876, "b": 10.853, "c": 13.398, "beta": 107.89}, "sites": [["C", "8f", 0.0579, 0.1435, 0.4844], ["C", "8f", 0.0482, 0.1854, 0.0633], ["C", "8f", 0.0947, 0.2741, 0.02], ["C", "8f", 0.1927, 0.311, 0.0744], ["C", "8f", 0.1967, 0.1693, 0.2122], ["C", "8f", 0.2563, 0.2406, 0.8293], ["C", "8f", 0.2556, 0.3918, 0.6854], ["H", "8f", 0.077, 0.1419, 0.5697], ["H", "8f", 0.0706, 0.0526, 0.4559], ["H", "8f", 0.0542, 0.3137, 0.9445], ["H", "8f", 0.0675, 0.0672, 0.1874], ["H", "8f", 0.1093, 0.2085, 0.4638], ["H", "8f", 0.1797, 0.2127, 0.7867], ["H", "8f", 0.1825, 0.4308, 0.6833], ["H", "8f", 0.1964, 0.0352, 0.3289], ["H", "8f", 0.2424, 0.3238, 0.6225], ["H", "8f", 0.2287, 0.3809, 0.0404], ["N", "8f", 0.1016, 0.1365, 0.1567], ["I", "4e", 0, 0.4366, 0.25], ["Br", "4e", 0, 0.9067, 0.25], ["Br", "8f", 0.187, 0.4318, 0.3945]], "relaxed_in": "r²SCAN+rVV10", "starting_structure": "a measured one from the Crystallography Open Database"}, "ground_state": {"method": "r²SCAN+rVV10", "program": "dft", "energy_above_hull_meV_per_atom": 111, "magnetic_order": "none"}, "notes_on_the_results": {"notes": ["Every transition is moved up by 0.79 eV, which makes the least direct gap 3.54 eV, as in HSE06. That is also its band gap, to within 0.02 eV.", "The transition across r²SCAN+rVV10's least direct gap, at Γ, is forbidden or nearly so: its Kane energy 2|p|²/m is under 0.01 eV. The first transition at that point whose mean Kane energy is 1 eV or more lies 1.01 eV higher.", "Some polarisation reaches 1 per μm at 3.64 eV, and at 3.86 eV all of them do, a spread of 0.22 eV. The first polarisation lies at 49° from a and the last at 24° from c, 83° apart. In between, the strongest absorption falls back to 0.01 per μm, at 3.76 eV.", "Up to 11 eV, the mean ε₂, smoothed by 0.1 eV, has 5 peaks, of which the lowest in energy and the most prominent are 10 at 4.6 eV, 2.4 at 5.2 eV, 2.5 at 6.2 eV and 2.1 at 7.4 eV.", "Spin–orbit coupling, which is left out, narrows the least direct gap by 0.18 eV, and may move the onsets by as much.", "The remaining notes are on the crystal's structure and ground state.", "The crystal's relaxation moved far from the starting structure.", "Its volume ends 7% smaller than in the measured structure from which it began. The calculation leaves out thermal and zero-point expansion."]}, "run_times": {"this_property": ["HSE06 single point with band energies (80 atoms, 9 k-points, bands at 5 k-points): 34 s on 32 vCPUs (Intel Xeon).", "r²SCAN+rVV10 single point with independent-particle optics (80 atoms, 30 k-points, 340 bands, k·p interpolation between the k-points): 65 s on 16 vCPUs (Intel Xeon).", "r²SCAN+rVV10 single point with independent-particle optics (80 atoms, 30 k-points, 1 k-point for the optics, 118 empty bands): 51 s on 16 vCPUs (Intel Xeon).", "Together these used 49 vCPU-minutes."]}}